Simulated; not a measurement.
{"formula": "SrReO4Cl", "space_group": "C2/m", "property": "relaxed structure and formation energy", "method": {"name": "r²SCAN", "program": "dft", "known_error": "On oxides and halides in our tests, it missed measured formation enthalpies by 0.07 eV per atom and volumes by 1% on average. Its competing phases and elements may have used any of our builds. Put on one zero, their energies agreed within 0.13 meV per atom in nine of ten, but about one magnetic run in fifty ended in another state."}, "notes": ["A learned potential took the relaxation's first steps, and DFT finished it. No distortion of lower symmetry was looked for, except any that an order of spins or orbitals brings, so the crystal may be unstable against one.", "The values with spin–orbit coupling rest on a further run, with no atom moved. All the others leave it out.", "The hull is built from a list of measured and predicted phases of these elements, in the same method. Most of those were relaxed by a learned potential and then loosely by DFT, which in a few left the potential's cell as it was.", "In our tests the cohesive energies of 22 transition metals missed by 0.4 eV per atom on average, and a compound carries its elements' errors in proportion.", "A label such as O1 counts that element's sites, in the structure's order.", "The formation energy is relative to fcc Sr (ferromagnetic in r²SCAN, unlike the real metal; the moments lower that metal by about 8 meV per Sr atom), hcp Re, O₂ molecules and Cl₂ molecules.", "The gap in r²SCAN is typically 20 to 30% too narrow, by our tests."], "structure": {"cell": {"a": 10.59, "b": 7.813, "c": 7.271, "beta": 105.71}, "sites": [["Sr", "4i", 0.2109, 0, 0.1275], ["Re", "4i", 0.3653, 0, 0.7402], ["O", "4i", 0.3008, 0, 0.4965], ["O", "4i", 0.466, 0, 0.2077], ["O", "8j", 0.185, 0.3219, 0.156], ["Cl", "4i", 0.0256, 0, 0.7604]], "relaxed_in": "r²SCAN", "before_relaxation": {"source": "a calculated one, made by putting other elements into a structure from the Materials Project or the Crystallography Open Database and relaxing it with the learned potential PET-OMat", "space_group": "C2/m", "cell": {"a": 10.738, "b": 7.932, "c": 7.49, "beta": 106.46}, "sites": [["Sr", "4i", 0.2084, 0, 0.1328], ["Re", "4i", 0.3664, 0, 0.7382], ["O", "4i", 0.3041, 0, 0.4963], ["O", "4i", 0.4639, 0, 0.2046], ["O", "8j", 0.1851, 0.3209, 0.1637], ["Cl", "4i", 0.0277, 0, 0.7697]]}}, "values": {"formation_energy_eV_per_atom": -2.302, "energy_above_hull_meV_per_atom": 40, "cohesive_energy_eV_per_atom": 5.44, "band_gap_eV": 2.63, "gap_is_direct": false, "least_direct_gap_eV": 2.83, "density_g_per_cm3": 4.28, "volume_Å3_per_atom": 20.68, "magnetic_order": "none", "formation_energy_with_spin_orbit_eV_per_atom": -2.292, "band_gap_with_spin_orbit_eV": 2.6, "least_direct_gap_with_spin_orbit_eV": 2.8, "dimensions_of_bonding": 3, "is_polar": false, "nearest_neighbours_Å": {"Re–O": 1.72, "Sr–O": 2.54, "Sr–Cl": 2.84}, "neighbours": {"Sr": "6 O (4 at 2.54 to 2.61 and 2 at 2.94 Å) and 2 Cl at 2.84 and 2.85 Å [distorted SrO₆Cl₂ triangular dodecahedron]", "Re": "4 O (2 at 1.72 and 2 at 1.73 Å) [ReO₄ tetrahedron]", "O1": "1 Re at 1.72 Å and 1 Sr at 2.59 Å", "O2": "1 Re at 1.72 Å and 1 Sr at 2.61 Å", "O3": "1 Re at 1.73 Å and 2 Sr at 2.54 and 2.94 Å", "Cl": "2 Sr at 2.84 and 2.85 Å (100° apart)"}, "shortest_distances_of_other_pairs_Å": {"Sr–Re": 3.62}, "lowest_mixture_of_other_formulas": [{"formula": "SrRe2O8", "space_group": "R-3", "share_of_atoms": 0.786, "formation_energy_eV_per_atom": -2.192, "structure_is_by_analogy": true}, {"formula": "SrCl2", "space_group": "Fm-3m", "share_of_atoms": 0.214, "formation_energy_eV_per_atom": -2.853, "structure_is_from": "the Materials Project"}], "energy_above_that_mixture_meV_per_atom": 32}, "notes_on_the_results": {"notes": ["Through its 6 O and 2 Cl, Sr shares edges with 3 Sr and 1 Re, and corners with 4 Re. Through its 4 O, Re shares an edge with 1 Sr, and corners with 4 Sr.", "The crystal lies 40 meV per atom above another structure of this formula, one built by analogy with a form of PbReO₄Cl, in space group Pmn2_1. That structure has a formation energy of −2.342 eV per atom and 16.7 Å³ per atom, and is listed with 14 atoms in its primitive cell. On its own mesh of k-points, that structure's gap is 3.7 eV in r²SCAN.", "No moments survive from a start with parallel spins.", "The band gap is indirect, from the zone-boundary point k = (1, 0, 0) to the zone-boundary point k = (0, 0, 0.5). The least direct gap lies at a point near k = (0.18, 0.04, 0.11). Here k is in the reciprocal axes of the conventional cell."]}, "run_times": {"relaxation_and_ground_state": ["The learned potential PET-MAD, first guess at the structure, which DFT may not use (14 atoms): 17 s on 4 vCPUs (AMD EPYC).", "r²SCAN single point, 3 runs (14 atoms): from 13 s (24 k-points) to 40 s (144 k-points) on 4 vCPUs (Intel Xeon), summing to 68 s.", "r²SCAN relaxation (14 atoms, 30 k-points, 6 steps): 8 s on 16 vCPUs (Intel Xeon).", "r²SCAN single point with band energies, 3 runs (14 atoms, 30 k-points): from 10 s (bands at 30 k-points) to 37 s (bands at 78 k-points) on 4 vCPUs, summing to 66 s.", "r²SCAN+SOC single point with band energies (14 atoms, 24 k-points, bands at 12 k-points): 31 s on 4 vCPUs (Intel Xeon 6975P-C).", "Together these used 14 vCPU-minutes."]}}